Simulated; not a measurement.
{"material": "amorphous Sb₃₉Ge₁₇Te₄₄", "nominal_atomic_percent": {"Ge": 17.0, "Sb": 39.0, "Te": 44.0}, "how_its_cells_were_made": "A learned potential (a NEP) cooled 6 melts of about 100 atoms (starting temperature 1200 K) at 0.7 to 2.1 K/ps, under 0.3 GPa, and another, PET-MAD, annealed them. VASP, in r²SCAN+rVV10 without spin, then relaxed each glass's atoms and volume at 0 K. The melts were cooled under a load, which was chosen to bring six trial glasses near their measured densities. So fast a quench leaves more disorder than a real glass has, and the composition may really crystallise or unmix.", "cell": "Number 4 of 4. One cell's values scatter about the glass's.", "atoms_in_the_cell": {"Ge": 17, "Sb": 40, "Te": 45}, "structure": {"method": "A learned potential's quench, last relaxed in r²SCAN+rVV10 by our DFT code.", "cubic_cell_side_angstrom": 14.967, "positions_angstrom": {"Ge": [[5.27, 8.55, 14.38], [0.03, 0.67, 4.76], [9.47, 14.84, 1.48], [2.81, 0.11, 7.58], [2.99, 9.56, 14.85], [14.04, 0.96, 12.34], [7.77, 8.29, 5.01], [10.62, 5.33, 3.94], [7.33, 4.05, 7.14], [5.8, 0.85, 0.36], [14.39, 8.58, 13.11], [5.33, 2.39, 10.38], [4.46, 13.8, 14.78], [11.4, 8.59, 4.46], [5.77, 12.2, 13.12], [6.07, 4.77, 12.8], [8.85, 1.03, 8.26]], "Sb": [[0.01, 10.93, 14.48], [4.94, 11.06, 6.34], [5.81, 7.37, 11.94], [13.07, 8.23, 9.06], [11.58, 13.5, 2.67], [13.23, 5.76, 11.65], [13.01, 2.26, 1.79], [4.76, 2.7, 4.0], [4.68, 9.22, 9.96], [6.5, 12.23, 2.93], [14.07, 9.83, 2.08], [2.42, 7.32, 9.61], [0.52, 13.86, 1.21], [5.58, 13.65, 5.32], [6.27, 8.31, 7.55], [8.56, 8.28, 11.94], [3.76, 12.33, 1.92], [9.98, 13.28, 10.35], [11.51, 11.37, 8.82], [13.36, 6.78, 0.54], [0.89, 4.56, 11.34], [0.12, 7.1, 5.73], [1.11, 11.71, 7.85], [8.96, 10.24, 8.11], [7.68, 1.19, 13.37], [7.24, 4.7, 0.27], [1.43, 6.1, 1.06], [4.32, 6.77, 6.03], [6.84, 5.92, 9.09], [10.63, 7.97, 0.18], [2.05, 13.6, 11.51], [11.72, 13.32, 6.7], [2.25, 11.14, 5.23], [14.71, 2.28, 9.96], [2.27, 8.52, 6.99], [12.82, 4.3, 14.09], [7.77, 12.84, 8.47], [12.27, 11.81, 13.77], [12.85, 14.73, 0.33], [9.6, 2.82, 4.11]], "Te": [[2.91, 13.88, 4.28], [3.9, 5.01, 8.24], [14.44, 12.24, 3.61], [9.87, 3.28, 7.08], [0.25, 9.42, 10.59], [10.03, 2.43, 1.04], [11.37, 1.74, 12.05], [12.23, 1.43, 4.45], [2.28, 0.13, 13.93], [5.6, 9.51, 3.83], [9.58, 5.83, 13.64], [9.52, 7.01, 9.65], [7.72, 3.69, 11.07], [13.11, 5.56, 3.12], [3.68, 12.52, 8.78], [0.64, 3.61, 14.07], [7.09, 0.35, 2.61], [0.99, 1.54, 2.3], [7.01, 10.43, 14.84], [1.18, 2.63, 6.25], [3.45, 10.82, 12.49], [7.8, 10.98, 10.93], [5.59, 6.77, 1.31], [9.24, 7.13, 2.62], [10.68, 6.62, 6.19], [6.15, 1.79, 7.6], [2.4, 4.27, 4.36], [6.15, 14.93, 11.33], [4.56, 3.1, 1.11], [9.45, 10.41, 5.13], [6.78, 4.63, 4.53], [14.2, 13.4, 11.27], [13.52, 9.42, 6.39], [11.72, 9.32, 12.49], [8.8, 13.69, 14.2], [3.99, 3.26, 12.86], [9.03, 14.16, 6.12], [1.55, 8.45, 2.85], [2.49, 1.21, 10.07], [10.92, 11.1, 1.28], [11.9, 3.72, 10.16], [14.3, 5.79, 8.24], [2.03, 7.33, 13.63], [11.71, 0.17, 8.86], [0.19, 14.4, 7.47]]}}, "density": {"method": "The volume that VASP's r²SCAN+rVV10 gave after the learned potential's quench.", "known_error": "It was about 4% under the measured density in 32 chalcogenide glasses and films.", "g_per_cm3": 5.87}, "thermal_conductivity": {"method": "Calculated by the harmonic theory of Allen and Feldman, in r²SCAN+rVV10 without spin, by our plane-wave PAW DFT code. That relaxed the cell's atoms again at its volume, to 0.003 eV/Å, and found its force constants by perturbation theory, at 300 eV and Γ. They were interpolated to 4×4×4 wavevectors. The long-ranged forces of the Born charges are left out in this cell, where the filled and empty levels at that k-point, which may be a defect's, lie within 0.5 eV, and the levels there are smeared by 0.05 eV. A mode's diffusivity sums its couplings to the others by the heat flux, and we gave that sum's delta function a Gaussian's standard deviation of 0.28 meV, which is four spacings of the lower half of the modes. The modes have Bose–Einstein statistics, and the structure is frozen at every temperature. Anharmonicity, the long free paths of sound waves, any electrons' heat and a film's interfaces are left out.", "known_error": "It usually reads low, and it failed its check on changes. For about 35 chalcogenide glasses and films at room temperature, it gave a median of about 0.75 of the measured value, and 0.6 to 1.15 for eight in ten. Most bulk selenides read about 0.7, as did Ge₂Sb₂Te₅, the best-measured film, while one laboratory's films and two Te-rich glasses mostly read high. It followed the changes among bulk Ge–Ga–Se glasses, but among like tellurides it did worse than assuming none. Other temperatures are unchecked, and many such glasses soften or crystallise below 600 K.", "cautions": ["Some of these results are doubtful; see the notes after them."], "at_300_k_w_per_m_k": 0.158, "along_x_y_and_z_at_300_k_w_per_m_k": [0.142, 0.17, 0.163], "by_temperature_w_per_m_k": {"100 K": 0.149, "150 K": 0.155, "200 K": 0.157, "250 K": 0.158, "300 K": 0.158, "400 K": 0.159, "500 K": 0.159, "600 K": 0.159}, "notes_on_the_results": {"cautions": ["In this cell, some interpolated modes away from Γ are imaginary, and are left out.", "In this cell, halving or doubling the Gaussian changes the value at 300 K by 12%.", "In this cell, halving or doubling the Gaussian changes the value at 100 K by 13%."]}}, "notes_on_the_results": {"remarks": ["3 of the 6 melts showed Bragg peaks at first, and ended amorphous only when cooled again, faster.", "2 of the 6 melts ended with crystallites or stacked layers, and are left out."]}, "run_times": ["r²SCAN+rVV10 relaxation, perturbation theory and Allen–Feldman sums in our DFT code (102 atoms): 3,079 s on 16 vCPUs (AMD EPYC)."]}